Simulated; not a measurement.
{"formula": "SrI2", "space_group": "Pnma", "property": "band gap", "method": {"name": "HSE06, without phonons or spin–orbit coupling, but for the values that name the coupling", "program": "dft", "known_error": "In our tests on ten ionic halides to which it gave 4 to 6 eV, HSE06 was 1.1 to 2.6 eV narrower than the measured band gap."}, "notes": ["The change that spin–orbit coupling makes to the gap is from HSE06 made self-consistent with it."], "values": {"band_gap_eV": 4.7, "gap_type": "direct", "valence_top_at": "Γ", "conduction_bottom_at": "Γ", "least_direct_gap_eV": 4.7, "band_gap_with_spin_orbit_eV": 4.47, "least_direct_gap_with_spin_orbit_eV": 4.47}, "structure": {"cell": {"a": 12.339, "b": 4.886, "c": 8.42}, "sites": [["Sr", "4c", 0.1712, 0.25, 0.13], ["I", "4c", 0.3808, 0.25, 0.8816], ["I", "4c", 0.3931, 0.25, 0.3726]], "relaxed_in": "r²SCAN+rVV10", "starting_structure": "a measured one from the Crystallography Open Database"}, "ground_state": {"method": "r²SCAN+rVV10", "program": "dft", "energy_above_hull_meV_per_atom": 0, "band_gap_eV": 4.13, "band_gap_with_spin_orbit_eV": 3.92, "magnetic_order": "none"}, "run_times": {"this_property": ["HSE06 single point with band energies (12 atoms, 18 k-points, bands at 8 k-points): 51 s on 16 vCPUs (AMD EPYC).", "HSE06 single point (12 atoms, 8 k-points): 16 s on 16 vCPUs (AMD EPYC).", "HSE06+SOC single point (12 atoms, 8 k-points): 84 s on 16 vCPUs (AMD EPYC).", "Together these used 40 vCPU-minutes."]}}